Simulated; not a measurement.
{"formula": "Y6Fe2Bi", "space_group": "Immm", "property": "Bader charges", "method": {"name": "r²SCAN, with Bader's analysis of the density", "program": "our DFT code", "known_error": "In our tests on over 100 crystals, our DFT code's and VASP's mean charges of an element differed by 0.01 e in the median, and by about 0.3 e at most, in perchlorates, where our DFT code's match a calculation with all the electrons."}, "notes": ["Sites are numbered by element in the order of the structure's list, and are given only where an element's atoms differ by 0.05 e or more.", "A Bader charge is not an oxidation state: in a salt it's usually smaller, and in an alloy it also counts how the atoms share the space.", "Our own script averages the atoms' charges, and gives any maximum of the density on a bond between two like atoms of a non-metal or metalloid to those atoms.", "Electrons between the atoms, as in an electride, count as an atom's unless the density has a maximum there.", "The values leave out spin–orbit coupling.", "The remaining notes are on the crystal's structure and ground state.", "r²SCAN puts the magnetic metals Cr, Fe and Co too low in energy beside many of their compounds, so one that has been made can seem unstable, most of all where that element is among its competing phases.", "r²SCAN can give a metal moments that are too large, or that the real one lacks, and can choose the wrong order."], "values": {"mean_charges_e": {"Y": 1.04, "Fe": -2.07, "Bi": -2.1}, "charges_of_unlike_sites_e": {"Y1": 0.79, "Y2": 1.16, "Y3": 1.18, "Fe1": -1.95, "Fe2": -2.19, "Bi1": -2.07, "Bi2": -2.14}, "mean_basin_volumes_Å3": {"Y": 22.7, "Fe": 29.8, "Bi": 47.6}}, "structure": {"cell": {"a": 9.709, "b": 9.829, "c": 10.206}, "sites": [["Y", "8l", 0, 0.2828, 0.2297], ["Y", "8m", 0.1991, 0, 0.1857], ["Y", "8n", 0.2855, 0.315, 0], ["Fe", "4g", 0, 0.1135, 0], ["Fe", "4i", 0, 0, 0.3919], ["Bi", "2b", 0, 0.5, 0.5], ["Bi", "2d", 0.5, 0, 0.5]], "relaxed_in": "r²SCAN", "starting_structure": "a calculated one from the Alexandria database"}, "ground_state": {"method": "r²SCAN", "program": "our DFT code", "energy_above_hull_meV_per_atom": 88, "magnetic_order": "ferromagnetic"}, "run_times": {"this_property": ["Our DFT code, r²SCAN single point with Bader charges (18 atoms, 192 k-points, spin-polarised): 1.7 min on 16 vCPUs (AMD EPYC)."]}}